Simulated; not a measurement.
{"formula": "ZnIn2Se4", "space_group": "P-42m", "property": "lattice thermal conductivity", "of": {"temperature_K": 300}, "method": {"name": "the phonons' Boltzmann equation with three-phonon, four-phonon and isotope scattering, and wave-like tunnelling between branches, on forces from r²SCAN+rVV10", "program": "The DFT code, phono3py 4.13 and FourPhonon 1.3, with our own scripts for the force constants", "known_error": "In our test of r²SCAN near 300 K on 44 crystals that are bonded in three dimensions, it lay typically 13% above single crystals' measured values and 50% above polycrystals', and one in ten was off by a factor of 2."}, "notes": ["The crystal is taken as perfectly ordered, and any mixing of its elements on one kind of site, as in a solid solution, would usually lower the conductivity, and greatly if their masses differ widely.", "The conductivity is a mean over directions, for the perfect lattice as it is at 0 K, whether or not that survives to this temperature.", "The force constants were fitted to the forces in 148 randomly displaced supercells, with Born charges found by perturbation theory with r²SCAN.", "The strongest bonds set the cubic forces' share, which says little of a loosely held atom.", "The carriers' medians are weighted by the heat that each mode carries, and that of the free path needn't be the product of the other two. These medians follow whichever modes still carry the heat, so more scattering can raise them.", "Branches are counted from the lowest at each wavevector.", "The phonons' mesh has 1,573 wavevectors, and a listed mode's share of the heat is that of all its equivalent wavevectors together. The modes nearest Γ also stand for the longer waves that the mesh misses, so their shares, and those of the lowest frequencies, depend on the mesh.", "Tunnelling between branches is in the conductivity, and is left out of the shares of the heat and of the medians.", "The grains' walls are taken to scatter every phonon. The values by axis within one grain include tunnelling.", "Wavevectors q are in the reciprocal axes of the conventional cell.", "The remaining notes are on the crystal's structure and ground state.", "The gap in r²SCAN+rVV10 is typically 20 to 30% too narrow, by our tests."], "values": {"conductivity_W_per_m_K": 6.1, "conductivity_by_axis_W_per_m_K": {"a": 6.2, "b": 6.2, "c": 5.9}, "isotopically_pure_conductivity_W_per_m_K": 6.2, "conductivity_in_100_nm_grains_W_per_m_K": 3.4, "conductivity_by_axis_within_one_100_nm_grain_W_per_m_K": {"a": 3.5, "b": 3.5, "c": 3.3}, "frequency_below_which_heat_is_carried_in_100_nm_grains_cm-1": {"50%": 45, "90%": 84}, "percent_of_heat_by_the_lowest_three_branches_in_100_nm_grains": 71, "lattice_thermal_diffusivity_mm2_per_s": 4.1, "isochoric_heat_capacity_MJ_per_m3_K": 1.48, "heat_carriers": {"median_free_path_nm": 62, "median_speed_km_per_s": 1.7, "median_lifetime_ps": 30, "percent_of_heat_capacity_that_carries_half_the_heat": 1.7}, "frequency_below_which_heat_is_carried_cm-1": {"50%": 39, "90%": 72}, "percent_of_heat_by_frequency_cm-1": {"0 to 20": 20, "20 to 30": 14, "30 to 40": 19, "40 to 50": 20, "50 to 60": 9, "60 to 70": 6, "70 to 80": 4, "80 to 90": 2, "90 to 100": 0, "over 100": 5}, "percent_of_heat_by_branch": {"1": 28, "2": 27, "3": 27, "4": 3, "5": 2, "6": 3, "7 to 21": 11}, "modes_that_carry_the_most_heat": [{"branch": 3, "at": "q = (1/11, 0, 0)", "equivalent_wavevectors": 4, "frequency_cm-1": 17, "speed_km_per_s": 3.3, "lifetime_ps": 200, "percent_of_heat": 4.0}, {"branch": 3, "at": "q = (1/11, 0, 1/13)", "equivalent_wavevectors": 8, "frequency_cm-1": 26, "speed_km_per_s": 3.5, "lifetime_ps": 64, "percent_of_heat": 2.3}, {"branch": 3, "at": "q = (0, 0, 1/13)", "equivalent_wavevectors": 2, "frequency_cm-1": 15, "speed_km_per_s": 3.3, "lifetime_ps": 260, "percent_of_heat": 2.1}, {"branch": 2, "at": "q = (1/11, 0, 0)", "equivalent_wavevectors": 4, "frequency_cm-1": 13, "speed_km_per_s": 2.3, "lifetime_ps": 190, "percent_of_heat": 1.9}, {"branch": 1, "at": "q = (1/11, 0, 1/13)", "equivalent_wavevectors": 8, "frequency_cm-1": 10, "speed_km_per_s": 1.6, "lifetime_ps": 260, "percent_of_heat": 1.9}, {"branch": 1, "at": "q = (1/11, 0, 0)", "equivalent_wavevectors": 4, "frequency_cm-1": 12, "speed_km_per_s": 2.2, "lifetime_ps": 190, "percent_of_heat": 1.7}, {"branch": 3, "at": "q = (2/11, 1/11, 1/13)", "equivalent_wavevectors": 16, "frequency_cm-1": 46, "speed_km_per_s": 3.1, "lifetime_ps": 36, "percent_of_heat": 1.6}, {"branch": 2, "at": "q = (1/11, 1/11, 1/13)", "equivalent_wavevectors": 8, "frequency_cm-1": 16, "speed_km_per_s": 2.0, "lifetime_ps": 120, "percent_of_heat": 1.3}], "heat_capacity_weighted_anharmonic_linewidth_percent_of_frequency": 0.93, "cubic_forces_at_classical_thermal_displacements_percent_of_harmonic": 20, "four_phonon_percent_of_heat_carrying_phonons_scattering": 12, "tunnelling_percent_of_conductivity": 1}, "structure": {"cell": {"a": 5.76, "c": 5.657}, "sites": [["Zn", "1a", 0, 0, 0], ["In", "2f", 0.5, 0, 0.5], ["Se", "4n", 0.2632, 0.2632, 0.2155]], "relaxed_in": "r²SCAN+rVV10", "starting_structure": "a calculated one from the Alexandria database"}, "ground_state": {"method": "r²SCAN+rVV10", "program": "dft", "energy_above_hull_meV_per_atom": 0, "magnetic_order": "none"}, "notes_on_the_results": {"notes": ["The conductivity would be 16% higher without four-phonon scattering, and 3% lower in the relaxation-time approximation.", "Our own correction for the longest sound waves, which phono3py's mesh samples poorly, gives 9% of the conductivity.", "By the fitted force constants, the lowest optical mode at Γ is 55 cm⁻¹, with 64% of its kinetic energy on In and 36% on Se; and the lowest mode of the waves that double the cell, at A, is 31 cm⁻¹, moving the atoms mostly perpendicular to c, with 60% of its kinetic energy on In and 40% on Se. Under 40 cm⁻¹ the fit can be off by tens of cm⁻¹, and can hide a weak instability. A mode can be low because its atoms are heavy, so these shares needn't show which atom is held most loosely.", "A separate calculation of its harmonic spectrum, by frozen waves, found no imaginary mode at its own wavevectors."]}, "run_times": {"this_property": ["Drawing of randomly displaced supercells: 1 s on 4 vCPUs (Intel Xeon).", "r²SCAN+rVV10 single point, 78 runs: from 7 s (28 atoms, 9 k-points) to 20 s (35 atoms, 16 k-points) on 16 vCPUs (AMD EPYC), summing to 14 min.", "r²SCAN+rVV10 single point, 74 runs: from 12 s (21 atoms, 2×2×2 k-mesh) to 25 s (28 atoms, 2×2×2 k-mesh) on 4 vCPUs (AMD EPYC), summing to 22 min.", "r²SCAN DFPT permittivity and Born charges with their ground state (7 atoms, 128 k-points, 432-point k-mesh for the density and further k-points of its own for the field's response): 43 s on 16 vCPUs (AMD EPYC).", "phono3py and FourPhonon, phonon Boltzmann transport with three-phonon scattering and randomly sampled four-phonon processes, after a fit of force constants to given forces (7 atoms, 1,573 three-phonon q-points): 3.9 min on 16 vCPUs (AMD EPYC).", "Together these used 6.5 vCPU-hours."]}}